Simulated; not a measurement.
{"formula": "SrMgSn(PO4)2", "space_group": "P-1", "property": "dielectric response", "method": {"name": "r²SCAN perturbation theory, at 0 K", "program": "dft", "known_error": "In our tests against measurements, in r²SCAN, electronic permittivities of main-group and closed-shell compounds were typically 4% too high (65 crystals), and static ones under 20 were 4% off (85, mostly measured at room temperature)."}, "notes": ["The indices and the reflectance, at normal incidence, hold well below the gap and above the vibrations, and the polarisability is by Clausius and Mossotti's relation. A single permittivity is a mean over directions, and the single index and the reflectance follow from the mean electronic permittivity. The principal indices are listed lowest first, and the birefringence is their spread.", "Tensors have x along a and y in the plane of a and b, and a Born tensor is that of the atom at its site's listed position, with a row for each direction of the field. An element's sites are numbered in the structure's order.", "The listed frequencies are harmonic, at Γ and transverse, with each degenerate set given once. Stability away from Γ wasn't calculated.", "The values leave out spin–orbit coupling.", "The remaining notes are on the crystal's structure and ground state.", "The gap in r²SCAN is typically 20 to 30% too narrow, by our tests."], "caution": "The crystal's structure or ground state is in some doubt; see the notes after the results.", "values": {"static_permittivity": 9.04, "electronic_permittivity": 2.9, "ionic_permittivity": 6.15, "refractive_index": 1.7, "principal_refractive_indices": [1.683, 1.692, 1.729], "birefringence": 0.047, "reflectance_below_the_gap": 0.067, "electronic_polarisability_Å3_per_formula_unit": 17.6, "static_permittivity_tensor": [[9.07, 0.35, 0.36], [0.35, 7.38, 2.43], [0.36, 2.43, 10.7]], "electronic_permittivity_tensor": [[2.98, 0.04, 0], [0.04, 2.87, 0.01], [0, 0.01, 2.84]], "born_charges_e": [{"site": "Sr", "mean": 2.65, "tensor": [[2.4, -0.09, -0.07], [-0.05, 2.66, 0.06], [-0.21, -0.08, 2.88]]}, {"site": "Mg", "mean": 2.12, "tensor": [[2.41, 0, -0.11], [0.04, 2.0, 0.01], [0.02, 0.13, 1.95]]}, {"site": "Sn", "mean": 2.73, "tensor": [[2.91, -0.03, -0.14], [-0.15, 2.58, 0.18], [-0.04, 0.35, 2.69]]}, {"site": "P1", "mean": 3.48, "tensor": [[3.07, 0.03, -0.25], [-0.05, 3.97, 0.58], [0.19, -0.22, 3.42]]}, {"site": "P2", "mean": 3.16, "tensor": [[4.07, 0.02, 0.57], [0.33, 2.82, -0.08], [0.44, -0.1, 2.58]]}, {"site": "O1", "mean": -1.81, "tensor": [[-1.53, -0.11, -0.1], [-0.15, -1.57, -0.94], [-0.21, -0.73, -2.33]]}, {"site": "O2", "mean": -1.9, "tensor": [[-1.03, 0.26, 0.14], [0.6, -3.23, 0.46], [-0.05, 0.49, -1.44]]}, {"site": "O3", "mean": -1.76, "tensor": [[-1.27, -0.13, 0.37], [-0.18, -1.95, 0.39], [0.42, 0.6, -2.06]]}, {"site": "O4", "mean": -1.69, "tensor": [[-1.88, 0.44, -0.31], [0.21, -1.51, 0.31], [-0.26, 0.42, -1.68]]}, {"site": "O5", "mean": -1.78, "tensor": [[-2.56, 0.05, 0.08], [-0.25, -1.15, -0.47], [-0.14, -0.43, -1.61]]}, {"site": "O6", "mean": -1.67, "tensor": [[-1.59, -0.39, -0.1], [-0.34, -2.14, 0.25], [-0.16, 0.21, -1.27]]}, {"site": "O7", "mean": -1.67, "tensor": [[-2.35, 0.14, 0.17], [0.34, -1.37, -0.32], [0.12, -0.18, -1.3]]}, {"site": "O8", "mean": -1.87, "tensor": [[-2.66, -0.19, -0.26], [-0.35, -1.11, -0.42], [-0.11, -0.46, -1.83]]}], "infrared_active_frequencies_cm-1": [70, 95, 99, 116, 128, 138, 153, 160, 164, 180, 200, 220, 248, 274, 284, 322, 341, 373, 384, 403, 480, 507, 516, 540, 543, 590, 613, 653, 939, 960, 981, 992, 1023, 1095, 1113, 1117], "permittivity_that_each_adds": [1.35, 0.12, 0.58, 0.18, 0.32, 0.05, 0.55, 0.37, 0.14, 0.27, 0.34, 0.01, 0.33, 0.04, 0.16, 0.22, 0.06, 0.11, 0.09, 0.07, 0.05, 0.09, 0.03, 0.03, 0.03, 0.02, 0.04, 0.05, 0.1, 0.05, 0.02, 0.08, 0.06, 0.02, 0.07, 0.06], "other_optical_frequencies_cm-1": [57, 63, 75, 92, 105, 110, 117, 127, 132, 143, 152, 169, 189, 199, 209, 252, 259, 291, 327, 362, 369, 395, 401, 490, 492, 526, 542, 558, 593, 618, 661, 935, 963, 978, 985, 1037, 1088, 1127, 1137], "highest_polar_longitudinal_frequency_cm-1": 1176}, "structure": {"cell": {"a": 5.393, "b": 8.337, "c": 9.518, "alpha": 110.28, "beta": 106.14, "gamma": 92.78}, "sites": [["Sr", "2i", 0.1065, 0.2588, 0.5049], ["Mg", "2i", 0.3832, 0.6963, 0.8863], ["Sn", "2i", 0.0182, 0.8381, 0.1218], ["P", "2i", 0.1809, 0.5157, 0.2458], ["P", "2i", 0.4484, 0.9821, 0.7361], ["O", "2i", 0.0517, 0.6019, 0.8995], ["O", "2i", 0.1399, 0.7073, 0.2743], ["O", "2i", 0.1621, 0.4877, 0.3921], ["O", "2i", 0.2394, 0.0436, 0.6328], ["O", "2i", 0.312, 0.0631, 0.3198], ["O", "2i", 0.3126, 0.8277, 0.7532], ["O", "2i", 0.4417, 0.4887, 0.2128], ["O", "2i", 0.4144, 0.8671, 0.0988]], "relaxed_in": "r²SCAN", "starting_structure": "a calculated one from the Alexandria database"}, "ground_state": {"method": "r²SCAN", "program": "dft", "energy_above_hull_meV_per_atom": 46, "magnetic_order": "none"}, "notes_on_the_results": {"notes": ["Of the 6.15 that the ions add to the mean permittivity, 1.35 comes from the vibration at 70 cm⁻¹ (kinetic energy 39% O, 25% Sn, 17% Sr and 13% P), 0.58 from that at 99 cm⁻¹ (42% O, 32% Sn and 13% P) and 0.55 from that at 153 cm⁻¹ (39% O, 38% Sr and 10% Mg). The polar vibrations' mean frequency, weighted by what each adds and taken over inverse squares, is 116 cm⁻¹.", "The lowest optical vibration's kinetic energy is 59% Sn, 21% O and 14% Sr, and the highest one's 59% O and 41% P.", "The structure's symmetry forbids piezoelectricity.", "The remaining notes are on the crystal's structure and ground state.", "The crystal's relaxation moved far from the starting structure."]}, "run_times": {"this_property": ["r²SCAN DFPT Γ-point phonons, permittivity and Born charges with their ground state (26 atoms, 36 k-points, further k-points of its own for the field's response): 61 s on 16 vCPUs (AMD EPYC)."]}}